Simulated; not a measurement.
{"formula": "Sr2RuAgN", "space_group": "P4/mmm", "property": "Bader charges", "method": {"name": "r²SCAN, with Bader's analysis of the density", "program": "our DFT code", "known_error": "In our tests on over 100 crystals, our DFT code's and VASP's mean charges of an element differed by 0.01 e in the median, and by about 0.3 e at most, in perchlorates, where our DFT code's match a calculation with all the electrons."}, "notes": ["A Bader charge is not an oxidation state: in a salt it's usually smaller, and in an alloy it also counts how the atoms share the space.", "Our own script averages the atoms' charges, and gives any maximum of the density on a bond between two like atoms of a non-metal or metalloid to those atoms.", "Electrons between the atoms, as in an electride, count as an atom's unless the density has a maximum there."], "values": {"mean_charges_e": {"Sr": 1.36, "Ru": -0.31, "Ag": -0.99, "N": -1.42}, "mean_basin_volumes_Å3": {"Sr": 19.0, "Ru": 26.9, "Ag": 33.2, "N": 13.4}}, "structure": {"cell": {"a": 5.425, "c": 3.788}, "sites": [["Sr", "2e", 0, 0.5, 0.5], ["Ru", "1a", 0, 0, 0], ["Ag", "1c", 0.5, 0.5, 0], ["N", "1b", 0, 0, 0.5]], "relaxed_in": "r²SCAN", "starting_structure": "a calculated one from the Alexandria database"}, "ground_state": {"method": "r²SCAN", "program": "our DFT code", "energy_above_hull_meV_per_atom": 38, "magnetic_order": "none"}, "run_times": {"this_property": ["Our DFT code, r²SCAN single point with Bader charges (5 atoms, 784 k-points): 14 s on 4 vCPUs (AMD EPYC)."]}}